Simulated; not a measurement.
{"kind": "a ferroelectric domain wall in a random alloy", "material": "Hf₀.₉₅₈Si₀.₀₄₂O₂", "phase": "the polar orthorhombic phase (Pca2₁), with its long axis a, its polar and spacer layers of oxygen stacked along b, and its polar axis c. Its non-polar parent is taken as the cubic fluorite", "condition": "on its own relaxed lattice", "wall": "180° wall on (010), with the tetragonal pattern kept and the polar layers in register", "domains": "B is A under the operation (−a,b,−c) about a cation's site of the cubic fluorite. The tetragonal pattern is the oxygen columns' alternating shift along a.", "route": "As the wall moves, each oxygen stays within its own tetrahedron of cations.", "method": "Plane-wave PAW DFT at 0 K, with no applied field and no zero-point energy, in the DFT code, whose builds are named with the runs below. The main method is r²SCAN+rVV10, on whose forces the structures were relaxed. The periodic cell has 216 sites and two walls, and is 45 Å long. It holds one random arrangement (number 1), with the guests spread evenly over the planes, and its lattice is the single domain's, relaxed in the host's shape. The wall's energy is the mean of four walls, from two cells in which the domains have changed places, so that the alloy's local preference for either domain cancels. One wall was then put at four places, 5.0 Å apart, which climbing elastic bands join. The learned potential PET-MAD proposed starts and steps. It relaxed 6 shaken copies of each single domain, 11 of each place of the wall and several starting paths for each band, and DFT tried the lowest. A copy of a single domain in which a row had reversed wasn't counted, though in a rich alloy one can be lower. The values in r²SCAN, PBEsol, LDA and HSE06 are single points on the main method's structures, stretched as each one's lattice of the pure host is, which tend to agree better than separate relaxations would. At this wall the LDA can favour the form halfway through a step, where it usually has no point. So its barriers, which count from a band's ends, can lie far under its highest climbs, as they did by 21 to 69% in three alloys that are rich in Zr. In a rich alloy the pure host's stretch leaves the other methods under stress. The DFT code's energies are on a shifted 2×2×1 k-mesh, at a cutoff of 540 eV (510 in HSE06). Its search for lower electronic states was on for each of those points, which were closed shells, without spin. No mean is given in the LDA.", "numerical_checks": "One arrangement in a small cell is only a sample. Along one series of AlScN the wall's energy strayed from a smooth trend by up to about 20%. Barriers hold only for the cell that is named, since in AlN eight lone defects' effects on one changed by 100% of their mean size, on average, in a cell of twice the area.", "series": ["The 180° wall on (010), with the tetragonal pattern kept and the polar layers in register, moving so that each oxygen stays within its own tetrahedron of cations, in HfO₂ alloyed with Si, in arrangement 1, changing the share of its Hf that is replaced", "The 180° wall on (010), with the tetragonal pattern kept and the polar layers in register, moving so that each oxygen stays within its own tetrahedron of cations, in HfO₂ with about 4% of its Hf replaced, in arrangement 1, changing the guests"], "lab_check": "No measured wall energy, barrier or binding energy was found for HfO₂ or ZrO₂, so these values are unchecked. Of the first twelve 180° walls calculated in Hf₀.₅Zr₀.₅O₂, the main method's lowest is the one that is locally Pbca, which is the one that has been imaged (PMC8814215). That is a weak test, since earlier calculations agree. A preprint's line scans find more La at two of HfO₂'s walls than in the domains (arXiv:2603.15041), and our mark, set beforehand, was that La paired with a vacancy binds by over 0.05 eV at more than half of the walls. It does so at four of the six that were calculated, one of them by only 0.07 eV, and the other two give no binding, since the vacancy hops. That too is weak, as it tests only a sign, and our rule for telling a hop was settled after those runs.", "doubts": ["Some of these results are doubtful; see the notes after them."], "wall_energy_mJ_per_m2": {"r²SCAN+rVV10": 137, "r²SCAN": 120, "PBEsol": 157, "LDA": 175, "HSE06": 114}, "mean_barrier_of_the_three_steps_in_both_directions_mJ_per_m2": {"r²SCAN+rVV10": 112, "r²SCAN": 103, "PBEsol": 104, "HSE06": 102}, "agreement": "The methods agree on the sign of the wall's energy, and span 35% of the largest value. The methods agree on the sign of the mean barrier to one step of the wall, and span 9% of the largest value.", "frame": "The wall lies in the xy plane, with the domain A above it and B below, and a step moves it upwards, so that B grows. From the non-polar parent, A's cations are shifted against its anions towards +x, and B's towards −x, and at a 90° wall both towards +z as well. A row is a line of atoms along x.", "steps": [{"band": 1, "cations_beside_the_oxygens_that_move": {"Hf": 15, "Si": 1}, "barrier_upwards_and_downwards_eV": {"r²SCAN+rVV10": [0.163, 1.027], "r²SCAN": [0.173, 0.98], "PBEsol": [0.161, 0.882], "LDA": [0.139, 0.958], "HSE06": [0.16, 0.939]}}, {"band": 2, "cations_beside_the_oxygens_that_move": {"Hf": 7, "Si": 1}, "barrier_upwards_and_downwards_eV": {"r²SCAN+rVV10": [0.276, 0.135], "r²SCAN": [0.256, 0.088], "PBEsol": [0.23, 0.227], "LDA": [0.272, 0.268], "HSE06": [0.264, 0.09]}}, {"band": 3, "cations_beside_the_oxygens_that_move": {"Hf": 15, "Si": 1}, "barrier_upwards_and_downwards_eV": {"r²SCAN+rVV10": [0.124, 0.501], "r²SCAN": [0.09, 0.475], "PBEsol": [0.188, 0.379], "LDA": [0.216, 0.429], "HSE06": [0.088, 0.486]}}], "in_r²SCAN+rVV10": {"lattice_Å": {"a": 5.258, "b": 4.995, "c": 5.03}, "shift_between_the_domains_as_a_share_of_the_pure_host's": 0.91, "wall's_area_in_the_cell_Å2": 52.9, "pure_host's_wall_energy_mJ_per_m2": 420, "bonds_and_charges": {"about": "An ion's neighbours are the counter-ions within 1.27 times the mean of its three shortest bonds.", "in_a_single_domain": {"O": {"least_and_most_Bader_charge": [-1.53, -1.29]}, "Hf": {"ions_by_number_of_neighbours": {"6": 6, "7": 63}, "shortest_mean_longest_bond_Å": [1.967, 2.142, 2.426], "least_and_most_Bader_charge": [2.72, 2.74]}, "Si": {"ions_by_number_of_neighbours": {"5": 1, "6": 2}, "shortest_mean_longest_bond_Å": [1.725, 1.847, 2.238], "least_and_most_Bader_charge": [3.29, 3.29]}}, "within_2.9_Å_of_the_walls": {"O": {"least_and_most_Bader_charge": [-1.56, -1.32]}, "Hf": {"ions_by_number_of_neighbours": {"6": 4, "7": 6, "8": 6}, "shortest_mean_longest_bond_Å": [1.992, 2.175, 2.503], "least_and_most_Bader_charge": [2.72, 2.77]}}}}, "gap_on_the_k-mesh,_which_misses_Γ,_in_a_single_domain_and_with_the_walls_eV": {"r²SCAN+rVV10": [4.96, 4.94], "HSE06": [6.08, 6.08]}, "structure_in_r²SCAN+rVV10": {"about": "The atoms within 2.9 Å of the plane where the domains were joined, in Å.", "cell": [[5.03, 5.258, 0.0], [-5.03, 5.258, 0.0], [0.164, -0.446, 45.175]], "atoms": ["O 1.728 1.959 -2.798", "O -0.750 6.080 -2.850", "O 1.799 4.642 -2.186", "O 4.305 3.493 -2.209", "O 1.737 7.242 -2.825", "O -0.772 0.835 -2.789", "O -3.225 4.654 -2.134", "O -0.745 3.455 -2.215", "Hf 0.031 -0.058 -1.133", "Hf 2.593 2.850 -1.236", "Hf 0.010 5.196 -1.177", "Hf -2.453 2.788 -1.182", "O 1.226 1.116 0.166", "O -1.200 6.830 -0.239", "O 1.237 3.690 0.035", "O 3.775 4.202 0.206", "O 1.273 6.377 -0.004", "O -1.219 1.551 -0.076", "O -3.811 3.669 0.077", "O -1.267 4.180 0.115", "Hf -0.011 2.633 1.301", "Hf -2.644 5.143 1.293", "Hf -0.165 7.847 1.286", "Hf 2.392 5.278 1.303", "O 1.346 1.701 2.855", "O -1.187 6.191 2.213", "O 0.940 4.320 2.348", "O 3.378 3.456 2.674", "O 1.216 6.860 2.564", "O -1.238 0.988 2.532", "O -4.071 4.270 2.475", "O -1.472 3.597 2.522"]}, "notes_on_the_results": {"doubts": ["As those two cells relaxed, 4 of their 36 rows moved by over a third of a reversal, so the walls aren't all flat."]}, "run_times": ["r²SCAN+rVV10 relaxation of the unit cell, with starts or steps proposed by the learned potential PET-MAD, and its Berry phases (12 atoms): 73 s on 8 vCPUs (AMD EPYC).", "r²SCAN+rVV10 relaxations and elastic bands of a clean wall in the DFT code, with starts or steps proposed by the learned potential PET-MAD (108 atoms): 2,751 s on 8 vCPUs (AMD EPYC).", "r²SCAN+rVV10 single points, with a search for lower electronic states (108 atoms): 905 s on 8 vCPUs (AMD EPYC).", "r²SCAN+rVV10 relaxations of the alloy's two single domains, in the DFT code, with starts or steps proposed by the learned potential PET-MAD (216 atoms): 975 s on 16 vCPUs (AMD EPYC).", "r²SCAN+rVV10 relaxations of the alloy with the wall at one place, in the DFT code, with starts or steps proposed by the learned potential PET-MAD, 5 runs (216 atoms): 365 to 708 s each on 16 vCPUs (AMD EPYC).", "r²SCAN+rVV10 elastic bands of one step of the wall, in the DFT code, with starts or steps proposed by the learned potential PET-MAD, 3 runs (216 atoms): 2,684 to 3,277 s each on 16 vCPUs (AMD EPYC).", "r²SCAN+rVV10 single points, with a search for lower electronic states (216 atoms): 3,684 s on 16 vCPUs (AMD EPYC).", "r²SCAN relaxation of the unit cell, with starts or steps proposed by the learned potential PET-MAD, and its Berry phases (12 atoms): 61 s on 8 vCPUs (AMD EPYC).", "r²SCAN single points, with a search for lower electronic states (216 atoms): 3,684 s on 16 vCPUs (AMD EPYC).", "PBEsol relaxation of the unit cell, with starts or steps proposed by the learned potential PET-MAD, and its Berry phases (12 atoms): 63 s on 8 vCPUs (AMD EPYC).", "PBEsol single points, with a search for lower electronic states (216 atoms): 1,171 s on 16 vCPUs (AMD EPYC).", "LDA relaxation of the unit cell, with starts or steps proposed by the learned potential PET-MAD, and its Berry phases (12 atoms): 55 s on 8 vCPUs (AMD EPYC).", "LDA single points, with a search for lower electronic states (216 atoms): 963 s on 16 vCPUs (AMD EPYC).", "HSE06 relaxation of the unit cell, with starts or steps proposed by the learned potential PET-MAD (12 atoms): 63 s on 8 vCPUs (AMD EPYC).", "HSE06 single points, with a search for lower electronic states (216 atoms): 332 s on one H200."]}